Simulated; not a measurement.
{"formula": "Zn2SnO4", "space_group": "P4_122", "property": "point defect", "of": {"defect": "interstitial H"}, "method": {"name": "HSE06 supercell at one k-point, with the atoms relaxed from where r²SCAN left them after a search in PBEsol, and corrected for its size, with r²SCAN's changes of energy in a larger supercell of 280 atoms", "program": "VASP 6.6.1, with our DFT code for the band gap and the permittivities, and pydefect 0.10.1 for the correction", "known_error": "Hydrogen's levels were 0.09 eV from measured ones on average in eight semiconductors, though in wide gaps it came out deep where a shallow state is also seen; those tests had no larger supercell and no relaxation in the hybrid."}, "notes": ["Only its likeliest places were calculated, so a lower one may have been missed. Only the nearest neighbours are listed, so longer bonds may be left out.", "The remaining notes are on the crystal's structure and ground state.", "The gap of an oxide of Zn, Cd, In or tetravalent Sn in r²SCAN is often half the real one."], "caution": "Some of these results are doubtful; see the notes after them.", "structure": {"cell": {"a": 6.133, "c": 8.615}, "sites": [["Zn", "4a", 0, 0.2249, 0], ["Zn", "4c", 0.2538, 0.2538, 0.375], ["Sn", "4b", 0.5, 0.234, 0], ["O", "8d", 0.0102, 0.2554, 0.7561], ["O", "8d", 0.2574, 0.4776, 0.9901]], "relaxed_in": "r²SCAN", "starting_structure": "a calculated one from the Alexandria database"}, "values": {"host_band_gap_eV": 3.32, "stable_charges": [1, 0], "transition_levels": [{"charges": "+1/0", "above_valence_band_eV": 3.29, "below_conduction_band_eV": 0.03, "kind": "shallow donor"}]}, "ground_state": {"method": "r²SCAN", "program": "our DFT code", "energy_above_hull_meV_per_atom": 8, "magnetic_order": "none"}, "notes_on_the_results": {"notes": ["Charges from +1 to −1 were calculated, in a supercell of 112 atoms whose images lie 12.2 Å apart. There, at one mean-value k-point, away from Γ, VASP relaxed 26 defect structures with PBEsol, and then, with r²SCAN, the best at each charge that the defect held. A relaxation stops, often at its first step in the second functional, once it is predicted to gain under 4 meV more in the first or 8 meV in the second, and that gain is counted. One that runs out of steps may have up to 50 meV left. The size correction (after Kumagai and Oba) uses a static permittivity of 11.0.", "VASP then relaxed the perfect cell and four of the defect's structures in HSE06, on the same lattice. The perfect cell's atoms moved by up to 0.02 Å, which gained 0.12 eV, and the defect's structures were given the same moves beforehand. The valence-band top is the perfect cell's highest level, moved by r²SCAN's step from its k-point to the true top. The gap of 3.32 eV is HSE06's by our DFT code on r²SCAN's structure, plus the 0.06 eV by which relaxing widened it at the cell's k-point. These values leave out spin–orbit coupling, which hardly changes the ground state's gap.", "With r²SCAN, VASP also relaxed the states that are stable or nearly so in a larger supercell, of 280 atoms whose images lie 16.2 Å apart, and corrected them likewise. That changed their energies by +0.01 eV at +1. HSE06 wasn't run in that cell, and its energies at those charges are given the same changes.", "As the Fermi level rises through the gap, the defect's charge goes from +1 to 0. (+1/0) is shallow: no deeper state of its electron was found, and a hydrogen-like model with a calculated band mass of 0.25 free-electron masses binds it by roughly 0.028 eV. No negative state was found to be stable in the gap.", "Counting from the valence-band top, the study from r²SCAN's energies, in HSE06's gap of 3.26 eV on r²SCAN's structure, has (+1/0) shallow, about 0.028 eV from the conduction-band bottom by a hydrogen-like model.", "At a charge of +1, it has 1 O at 0.99 Å.", "The defect's own relaxation in HSE06 gained 0.01 eV at +1, 0.02 eV at 0 and 0.02 eV at −1.", "From H₂ gas at 1000 K and 1 bar, whatever else that would form, H⁺ costs −1.72 eV with the Fermi level at the valence-band top.", "These further numbers aren't settled. Another state at a charge of 0 isn't counted, since some of the charge is in a band. If it is counted, then by HSE06's own states, at +1, 0 and −1, (+1/0) lies 0.35 eV inside the conduction band. The energy of so spread an electron depends on the cell. At its one k-point, the perfect crystal's lowest empty level lies 0.65 eV above the conduction-band bottom, and the electron gains up to 0.10 eV by exchange with itself.", "A shallow level's depth isn't the hybrid's own, since the model takes its mass and permittivity from the study in r²SCAN. HSE06 often makes so wide a gap too narrow, by a few tenths of an eV or, in the widest, by over 2 eV, so levels may lie further from one edge or both than is given, and one just inside the true gap may be missed."]}, "run_times": {"this_property": ["Our DFT code, HSE06 single point with band energies (28 atoms, 32 k-points, bands at 2 k-points): 2.3 min on 16 vCPUs (AMD EPYC).", "Our DFT code, r²SCAN single point with band energies (28 atoms, 64 k-points, bands at 4 k-points): 20 s on 4 vCPUs (AMD EPYC).", "Our DFT code, r²SCAN DFPT Γ-point phonons, permittivity and Born charges with their ground state (28 atoms, 54 k-points, further k-points of its own for the field's response): 2.7 min on 16 vCPUs (AMD EPYC).", "pydefect, finite-size charge corrections, 29 runs: 2 to 4 s each on 4 vCPUs, summing to 83 s.", "Its runs, timed or not, include those on the perfect crystal, and the semilocal search for the defect's structures."]}}